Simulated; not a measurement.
{"formula": "Y6AgIn2", "space_group": "P4_2/mnm", "property": "a calculation that gave no result", "of": {"calculation": "magnetocrystalline anisotropy", "settings": {"functional": "r2SCAN", "self-consistent": false}}, "method": {"name": "magnetocrystalline anisotropy, for the crystal as relaxed in r²SCAN", "program": "dft"}, "notes": ["The remaining notes are on the crystal's structure and ground state.", "r²SCAN can give a metal moments that are too large, or that the real one lacks, and can choose the wrong order."], "structure": {"cell": {"a": 10.011, "c": 5.077}, "sites": [["Y", "4f", 0.378, 0.378, 0], ["Y", "8i", 0.0253, 0.3162, 0], ["Ag", "2a", 0, 0, 0], ["In", "4g", 0.2944, 0.7056, 0]], "relaxed_in": "r²SCAN", "starting_structure": "a calculated one from the Alexandria database"}, "ground_state": {"method": "r²SCAN", "program": "dft", "energy_above_hull_meV_per_atom": 62, "magnetic_order": "ferromagnetic"}, "notes_on_the_results": {"notes": ["The anisotropy is not settled, since the spins' response to spin–orbit coupling could not be solved."]}, "run_times": {"this_calculation": ["r²SCAN single point with force-theorem magnetic anisotropy, stopped by an error (18 atoms, 108 k-points, spin-polarised): 1.8 min on 16 vCPUs (AMD EPYC)."]}}